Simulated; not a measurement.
{"formula": "Rb2CaYbSb2", "space_group": "P-4m2", "property": "Bader charges", "method": {"name": "r²SCAN+rVV10, with Bader's analysis of the density", "program": "our DFT code", "known_error": "In our tests on over 100 crystals, our DFT code's and VASP's mean charges of an element differed by 0.01 e in the median, and by about 0.3 e at most, in perchlorates, where our DFT code's match a calculation with all the electrons."}, "notes": ["A Bader charge is not an oxidation state: in a salt it's usually smaller, and in an alloy it also counts how the atoms share the space.", "Our own script averages the atoms' charges, and gives any maximum of the density on a bond between two like atoms of a non-metal or metalloid to those atoms.", "The values leave out spin–orbit coupling.", "The remaining notes are on the crystal's structure and ground state.", "r²SCAN binds trivalent Yb too weakly, by about 0.6 eV for each Yb atom beyond its usual error, and divalent YbCl₂ by 0.4, in our tests against measurement.", "r²SCAN puts ytterbium's filled 4f states too high, so the real gap may be much wider than r²SCAN's.", "With spin–orbit coupling a gap in r²SCAN+rVV10 is usually too narrow, so it needn't be nearer the real one than the gap without."], "structure": {"cell": {"a": 5.315, "c": 8.468}, "sites": [["Rb", "2g", 0, 0.5, 0.3651], ["Ca", "1a", 0, 0, 0], ["Yb", "1b", 0.5, 0.5, 0], ["Sb", "2g", 0, 0.5, 0.803]], "relaxed_in": "r²SCAN+rVV10", "starting_structure": "a calculated one from the Open Quantum Materials Database"}, "values": {"mean_charges_e": {"Rb": 0.73, "Ca": 1.36, "Yb": 1.26, "Sb": -2.04}, "mean_basin_volumes_Å3": {"Rb": 34.2, "Ca": 16.5, "Yb": 21.9, "Sb": 65.6}}, "ground_state": {"method": "r²SCAN+rVV10", "program": "our DFT code", "energy_above_hull_meV_per_atom": 2, "magnetic_order": "none"}, "notes_on_the_results": {"notes": ["The remaining notes are on the crystal's structure and ground state.", "Spin–orbit coupling takes the ground state's density of states at the Fermi level from 0.00 to 2.51 per eV per atom."]}, "run_times": {"this_property": ["Our DFT code, r²SCAN+rVV10 single point with Bader charges (6 atoms, 150 k-points): 15 s on 4 vCPUs (AMD EPYC)."]}}